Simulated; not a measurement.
{"formula": "IrAs2", "space_group": "P2_1/c", "property": "the gap in a hybrid whose share of exact exchange follows the crystal's screening", "method": {"name": "a dielectric-dependent hybrid, starting from the crystal as relaxed in r²SCAN", "program": "dft", "run_in": "DD-r²SCANH with spin–orbit coupling", "in_general": "DD-r²SCANH is r²SCAN with a share 1/ε∞ of exact exchange at every range. Elements beyond Ni bring spin–orbit coupling, except beside some lanthanides. Zero-point motion, narrowing wide gaps by up to 1 eV, is omitted. Allowing for both, over 39 solids (Riemelmoser et al., 2026, Nat. Commun. 17, 8323) its mean error was 0.1 eV for gaps under 4.5 eV and 0.4 above. HSE06 rivals it only below 2 eV. The DFT code gives the permittivity and the levels, and our own scripts find the band edges among them.", "caveats": ["This hybrid has no fitted number, but its authors chose r²SCAN as its base by agreement with measured band gaps, and this crystal may have been among those compared."]}, "notes": ["The DFT code calculated the crystal as relaxed in r²SCAN, with no atom moved, in the dielectric-dependent hybrid DD-r²SCANH, which here is r²SCAN with 5.5% exact exchange at every range."], "values": {"band_gap_by_DD-r²SCANH_in_eV": 1.12, "excess_of_the_least_direct_gap_over_the_band_gap_by_DD-r²SCANH_in_eV": 0.29, "electronic_permittivity_by_r²SCAN": 18.17}, "structure": {"cell": {"a": 6.09, "b": 6.097, "c": 6.189, "beta": 112.89}, "sites": [["Ir", "4e", 0.2275, 0.0004, 0.2085], ["As", "4e", 0.1616, 0.1291, 0.8161], ["As", "4e", 0.3456, 0.6256, 0.1265]], "relaxed_in": "r²SCAN", "starting_structure": "a measured one from the Crystallography Open Database"}, "notes_on_the_results": {"notes": ["That share is the inverse of the electronic permittivity, which by perturbation theory in r²SCAN is 18.2, the mean of the principal values 17.4, 17.6 and 19.5.", "Band gap in DD-r²SCANH, with spin–orbit coupling: 1.12 eV, indirect, from the zone-boundary point k = (0.5, 0, 0) to Γ. The least direct gap is 1.40 eV, at a point near k = (0.43, 0.49, −0.54). Without the coupling the band gap is 1.15 eV. The change that the coupling makes was found on a coarser k-mesh. Here k is in the reciprocal axes of the conventional cell."]}, "run_times": {"this_calculation": ["r²SCAN DFPT permittivity and Born charges with their ground state (12 atoms, 5×5×5 k-mesh, 8×8×8 k-mesh for the density and further k-points of its own for the field's response): 3.7 min on 16 vCPUs (AMD EPYC).", "r²SCAN-based global hybrid single point, 2 runs (12 atoms): 42 s (36 k-points) and 2.0 min (72 k-points) on 16 vCPUs (Intel Xeon).", "r²SCAN-based global hybrid single point with band energies, 2 runs (12 atoms): 2.1 min (36 k-points, bands at 11 k-points) and 3.5 min (72 k-points, bands at 8 k-points) on 16 vCPUs (Intel Xeon).", "r²SCAN+SOC single point with band energies (12 atoms, 60 k-points, with a search for the band edges over many further k-points): 22 s on 16 vCPUs (Intel Xeon).", "r²SCAN-based global hybrid+SOC single point with band energies (12 atoms, 36 k-points, bands at 2 k-points): 5.4 min on 32 vCPUs (Intel Xeon).", "Together these used 6.2 vCPU-hours."]}}